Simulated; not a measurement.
{"formula": "Na6TlCl8", "space_group": "Fm-3m", "property": "electric field gradients and quadrupole couplings", "method": {"name": "r²SCAN+rVV10", "program": "dft", "known_error": "In our tests on 74 crystals, none a known magnet or with a U, 83 quadrupole couplings lay typically 10% from the measured ones, but small ones can be far off, and in four salts with nearly degenerate d orbitals Fe's Mössbauer splittings were mostly 1.6 to 3 times too large."}, "notes": ["The gradients are for atoms at rest. Vzz is the tensor's principal value of largest size. A coupling is the size of eQVzz/h, for the isotope's tabulated quadrupole moment Q (Stone, IAEA, INDC(NDS)-0833, 2021). A site's number counts its element's sites in the structure's order.", "Spin–orbit coupling is left out, which can move the gradients at and beside Tl. In our tests it moved some heavy elements' by next to nothing, and Bi's in Bi₂Se₃ by over half.", "We haven't compared a gradient at Tl with measurement, so the known error doesn't cover it.", "The remaining notes are on the crystal's structure and ground state.", "r²SCAN+rVV10 can choose the wrong magnetic order, or give one to a crystal that really has none."], "caution": "The crystal's structure or ground state is in some doubt; see the notes after the results.", "structure": {"cell": {"a": 11.194}, "sites": [["Na", "24d", 0, 0.25, 0.25], ["Tl", "4a", 0, 0, 0], ["Cl", "8c", 0.25, 0.25, 0.25], ["Cl", "24e", 0.2515, 0, 0]], "relaxed_in": "r²SCAN+rVV10", "starting_structure": "a calculated one from the Alexandria database"}, "values": {"sites": {"Na": {"Vzz_1e21_V_per_m2": 0.107, "asymmetry": 0.56, "isotope": "23Na", "quadrupole_coupling_size_MHz": 0.268, "highest_NQR_line_MHz": 0.141}, "Tl": {"Vzz_1e21_V_per_m2": 0.117, "asymmetry": 0.0}, "Cl1": {"Vzz_1e21_V_per_m2": 0.0}, "Cl2": {"Vzz_1e21_V_per_m2": 4.82, "asymmetry": 0.0, "Vzz_axis": "along ⟨100⟩ (towards a neighbouring Tl)", "isotope": "35Cl", "quadrupole_coupling_size_MHz": 9.53, "highest_NQR_line_MHz": 4.76}}}, "ground_state": {"method": "r²SCAN+rVV10", "program": "dft", "energy_above_hull_meV_per_atom": 45, "magnetic_order": "antiferromagnetic"}, "notes_on_the_results": {"notes": ["By Löwdin's projections, Cl2's p orbital along the axis of Vzz holds 1.78 electrons, and the two across it 1.92 each on average. These counts move charge from anions to cations, so they compare only between sites with like neighbours, and to about 0.03 electron. In our tests an imbalance of under 0.2 electron followed the gradient poorly.", "The gradients are those of the magnetic state, whose order, uneven filling of the orbitals or slight distortion can give a site a gradient or an asymmetry that the structure's symmetry forbids. Where it makes a site's atoms differ, the largest is given. Vzz runs from +4.59 to +4.82 at Cl2. An NQR line leaves out the hyperfine field of that order, which would split it.", "The remaining notes are on the crystal's structure and ground state.", "In r²SCAN+rVV10, a gap as narrow as this crystal's is often half the real one, or less.", "By the formula's charges, its Tl has a partly filled s shell, so in the real crystal those ions may split into two valences, and have no moments. In our tests the lowest forms of BaBiO₃, SrBiO₃ and BiO₂ had two Bi sites and no moments."]}, "run_times": {"this_property": ["r²SCAN+rVV10 single point with electric field gradients (30 atoms, 216 k-points, spin-polarised): 57 s on 16 vCPUs (Intel Xeon).", "r²SCAN+rVV10 single point (30 atoms, 216 k-points, spin-polarised): 77 s on 16 vCPUs (Intel Xeon).", "Together these used 36 vCPU-minutes."]}}